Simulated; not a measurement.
{"formula": "MgO", "crystal": "MgO", "space_group": "Fm-3m", "property": "how much a point defect lowers the lattice thermal conductivity", "of": {"defect": "Ni on Mg's site", "site": "4a (0, 0, 0)", "charge": 2, "unpaired_electrons": 0, "guest's_distance_from_that_site_in_r²SCAN_Å": 0.0, "masses_amu": {"Ni": 58.7, "Mg": 24.3}, "1e20_per_cm3_as_percent_of_the_atoms": 0.092}, "series": ["Defects on Mg's site in MgO, at a charge of +2, as scatterers of heat", "Ni on Mg's site in MgO, at each charge, as a scatterer of heat", "Ni on Mg's site in different crystals, at a charge of +2, as a scatterer of heat"], "method": {"programs": "VASP 6.6.1 for the forces, phono3py 4.13 for three-phonon scattering and the Boltzmann equation, FourPhonon 1.3 for four-phonon scattering, and our own scripts for the sum over the three lowest branches, isotope scattering (by Tamura's formula), relaxations, force constants and T-matrix", "steps": ["The defect's spin and starting structure were taken from a separate search of ours in VASP, among several structures. By that search's energies in r²SCAN, set against HSE06's band edges, this is its stable charge for Fermi levels from 0 to 1.11 eV above the valence-band top, in a gap of 6.54 eV.", "It was relaxed in r²SCAN in supercells of 64 and 216 sites, and from r²SCAN's structure in HSE06 and in PBEsol in 64, each at that method's own lattice constants, in a uniform background charge. Since one k-point can distort a defect in the small supercell, r²SCAN relaxed it there with 4 symmetric ones, and the force that one alone then leaves was taken out of the other two methods' relaxations. Its distances and stretching constants are given for the large supercell in r²SCAN, and for the small one in the other two.", "In each of those, force constants were calculated for the guest and its first neighbours, and for any far-moved or spin-bearing atoms and their neighbours, by moves of ±0.02 Å, with symmetry used for equivalent atoms. In r²SCAN's small supercell that was done for the nearest 19 atoms, out to about the second neighbours, and every method takes the outer ones' part from there. HSE06 and PBEsol take the change from the small supercell to the large one from r²SCAN. Further out, to about 8 Å, the change in the force constants comes from the defect's strain and the pure crystal's third-order constants.", "Each phonon's rate of scattering is the T-matrix's, which holds to all orders for one defect in an endless crystal (after Mingo and others, 2010). It's averaged over the defect's orientations, multiplied by the concentration, and added to the phonon's other rates. A rate that is given for a frequency is a weighted mean over the phonons within about 12% of it, each scaled to it as the fourth power (or within about 20% and as the square, for the pure crystal's). So near a sharp resonance it can be far from the rate at that very frequency. Mass and bonds interfere, so their separate parts don't add up to the whole. A resonance here is a frequency at which one scattering channel's phase shift rises through an odd multiple of π/2, where that channel scatters as strongly as it can. It may be sharp or very broad, and is counted only if the shift goes on by at least 0.1π before it falls back. The shifts are found with the crystal's spectrum smoothed over about 0.2% of its highest frequency, so a resonance that needs a sharper feature of that spectrum, such as a flat band's edge, isn't counted. In 200 tests on coarser grids of frequencies and wavevectors, 96% gave the same result within 3%. In the others the lowest resonance moved by up to 60%, or was found on only one grid.", "The pure crystal was relaxed in each method, at 0 K and with no thermal expansion. HSE06's was relaxed in r²SCAN with the hybrid's change in the forces and stress added, as found in a supercell of 64 atoms.", "Its harmonic force constants come from moving each atom by ±0.02 Å, in r²SCAN in a supercell of 216 atoms. HSE06's and PBEsol's are those, plus the method's own difference from r²SCAN in 64 atoms. Each supercell has one k-point, away from Γ, and a cutoff of 420 eV. The dipoles' long-range part has VASP's Born charges in PBEsol, and the electronic permittivity in r²SCAN from our DFT code. It's multiplied by 1.01 in HSE06 and 0.92 in PBEsol, as fitted to their distant force constants.", "Its third- and fourth-order constants were fitted to the forces in small, randomly shaken supercells, in r²SCAN and in PBEsol. HSE06 has no fit of its own. It takes r²SCAN's, with the third order multiplied by 0.98, the ratio of the two methods' cubic forces in one shaken supercell.", "The conductivity is the lattice's alone, with three-phonon, four-phonon and natural isotope scattering, and is a mean over directions unless one is named. Relaxation times were summed over a mesh of 29,791 wavevectors, except in the three lowest branches, which our own script summed over 6,000 distinct ones that crowd towards Γ. There the three- and four-phonon rates are interpolated, with the three-phonon ones near Γ calculated on meshes two and four times as fine. For longer waves than were calculated, both are taken to fall as the square of the frequency. What the full solution of the Boltzmann equation adds to the relaxation times' result was taken from a mesh of 9,261 wavevectors, and the tunnelling between branches was added."], "known_error": "This method missed our pass mark against measurements at 300 K. For 11 impurities that give few free carriers, r²SCAN's added thermal resistivity is typically off by a factor of 1.6, either way, where the mark was 1.5. The worst three are off by 2.5 to 3, and the conductivity itself typically by 22%. Of 21 pairs of their samples that differ clearly, 15 are in the right order. A twelfth impurity gave no result. No oxide is in that check. It's much worse for dopants that give free carriers. For five in Si, 3C-SiC and GaN, the measured added resistivity is typically four times r²SCAN's, and can be far more, probably because the carriers' own scattering is left out. So these values aren't those of a crystal with that many free carriers. The change in the force constants is cut off beyond the nearest atoms, in every method alike. Against r²SCAN's own forces for a frozen sound wave, on ten dopants, that put the bonds' part of the scattering off by about 10% in the middle of the acoustic band, and by a typical factor of 1.5 (2.7 at worst) at the lowest frequencies tested, either way. Against published calculations of 12 defects, r²SCAN's added resistivity is within 40% for nine. For three shallow dopants it's about two to four times smaller than theirs, which we haven't explained."}, "results": {"r²SCAN": {"mean_conductivity_at_300_K_without_free_carriers_W_per_m_K": {"pure": 50.4, "1e17 per cm³": 50.3, "1e18 per cm³": 50.2, "1e19 per cm³": 48.9, "1e20 per cm³": 40.8, "1e21 per cm³": 22.4}, "defects_per_cm3_that_lower_it_by": {"a tenth": 4.2e+19, "half": 7.1e+20}, "with_1e20_defects_per_cm3": {"fall_at_300_K_percent": 19, "added_thermal_resistivity_at_300_K_m_K_per_kW": 4.7, "conductivity_at_300_K_with_part_of_the_scattering_W_per_m_K": {"the change of mass alone": 43.3, "the change of the bonds alone": 42.1}, "other_conductivities_W_per_m_K": {"at 200 K": {"pure": 81.8, "with_defects": 60.8}, "at 400 K": {"pure": 36.0, "with_defects": 30.8}, "at 600 K": {"pure": 22.3, "with_defects": 20.3}, "with boundaries that limit free paths to 20 nm, at 300 K": {"pure": 19.7, "with_defects": 17.0}, "with boundaries that limit free paths to 100 nm, at 300 K": {"pure": 32.9, "with_defects": 26.5}, "with boundaries that limit free paths to 1000 nm, at 300 K": {"pure": 44.2, "with_defects": 35.2}}, "below_which_half_of_the_heat_is_carried_by_relaxation_times_at_300_K": {"frequency_THz": {"pure": 6.9}, "free_path_nm": {"pure": 33}}, "mean_scattering_rates_of_phonons_at_300_K_per_ns": {"2 THz": {"by_the_defects": 0.26, "by_their_mass_alone": 0.21, "by_their_bonds_alone": 0.092, "in_the_pure_crystal": 55}, "3 THz": {"by_the_defects": 1.5, "by_their_mass_alone": 1.5, "by_their_bonds_alone": 0.43, "in_the_pure_crystal": 140}, "4 THz": {"by_the_defects": 6.8, "by_their_mass_alone": 7.8, "by_their_bonds_alone": 1.6, "in_the_pure_crystal": 300}, "6 THz": {"by_the_defects": 89, "by_their_mass_alone": 150, "by_their_bonds_alone": 29, "in_the_pure_crystal": 330}, "8 THz": {"by_the_defects": 100, "by_their_mass_alone": 41, "by_their_bonds_alone": 91, "in_the_pure_crystal": 370}, "12 THz": {"by_the_defects": 140, "by_their_mass_alone": 18, "by_their_bonds_alone": 140, "in_the_pure_crystal": 540}}}, "lowest_resonance": {"frequency_THz": 11}, "the_guest's_neighbours": [{"to": "6 O", "distance_Å": 1.93, "stretching_constant_eV_per_Å2": 5.7}], "Mg's_neighbours_in_the_pure_crystal": [{"to": "6 O", "distance_Å": 2.1, "stretching_constant_eV_per_Å2": 1.4}], "principal_stiffnesses_against_moving_that_atom_alone_eV_per_Å2": {"Ni": [29.4, 29.4, 29.4], "Mg in the pure crystal": [12.3, 12.3, 12.3]}}, "HSE06": {"mean_conductivity_at_300_K_without_free_carriers_W_per_m_K": {"pure": 51.2, "1e17 per cm³": 51.2, "1e18 per cm³": 51.1, "1e19 per cm³": 49.8, "1e20 per cm³": 41.7, "1e21 per cm³": 23.3}, "defects_per_cm3_that_lower_it_by": {"a tenth": 4.3e+19, "half": 7.4e+20}, "with_1e20_defects_per_cm3": {"fall_at_300_K_percent": 19, "added_thermal_resistivity_at_300_K_m_K_per_kW": 4.5, "conductivity_at_300_K_with_part_of_the_scattering_W_per_m_K": {"the change of mass alone": 44.1, "the change of the bonds alone": 42.7}, "other_conductivities_W_per_m_K": {"at 200 K": {"pure": 83.3, "with_defects": 62.5}, "at 400 K": {"pure": 36.7, "with_defects": 31.5}, "at 600 K": {"pure": 22.6, "with_defects": 20.6}, "with boundaries that limit free paths to 20 nm, at 300 K": {"pure": 19.8, "with_defects": 17.0}, "with boundaries that limit free paths to 100 nm, at 300 K": {"pure": 33.2, "with_defects": 26.8}, "with boundaries that limit free paths to 1000 nm, at 300 K": {"pure": 44.8, "with_defects": 35.7}}, "below_which_half_of_the_heat_is_carried_by_relaxation_times_at_300_K": {"frequency_THz": {"pure": 6.8}, "free_path_nm": {"pure": 34}}, "mean_scattering_rates_of_phonons_at_300_K_per_ns": {"2 THz": {"by_the_defects": 0.24, "by_their_mass_alone": 0.22, "by_their_bonds_alone": 0.083, "in_the_pure_crystal": 53}, "3 THz": {"by_the_defects": 1.3, "by_their_mass_alone": 1.5, "by_their_bonds_alone": 0.45, "in_the_pure_crystal": 130}, "4 THz": {"by_the_defects": 5.9, "by_their_mass_alone": 8.1, "by_their_bonds_alone": 1.7, "in_the_pure_crystal": 290}, "6 THz": {"by_the_defects": 84, "by_their_mass_alone": 150, "by_their_bonds_alone": 31, "in_the_pure_crystal": 330}, "8 THz": {"by_the_defects": 100, "by_their_mass_alone": 40, "by_their_bonds_alone": 96, "in_the_pure_crystal": 370}, "12 THz": {"by_the_defects": 150, "by_their_mass_alone": 18, "by_their_bonds_alone": 150, "in_the_pure_crystal": 540}}}, "lowest_resonance": {"frequency_THz": 11}, "the_guest's_neighbours": [{"to": "6 O", "distance_Å": 1.92, "stretching_constant_eV_per_Å2": 5.8}], "Mg's_neighbours_in_the_pure_crystal": [{"to": "6 O", "distance_Å": 2.1, "stretching_constant_eV_per_Å2": 1.3}], "principal_stiffnesses_against_moving_that_atom_alone_eV_per_Å2": {"Ni": [32.5, 32.5, 32.5], "Mg in the pure crystal": [12.3, 12.3, 12.3]}}, "PBEsol": {"mean_conductivity_at_300_K_without_free_carriers_W_per_m_K": {"pure": 50.5, "1e17 per cm³": 50.5, "1e18 per cm³": 50.4, "1e19 per cm³": 49.0, "1e20 per cm³": 40.3, "1e21 per cm³": 21.3}, "defects_per_cm3_that_lower_it_by": {"a tenth": 3.9e+19, "half": 6.1e+20}, "with_1e20_defects_per_cm3": {"fall_at_300_K_percent": 20, "added_thermal_resistivity_at_300_K_m_K_per_kW": 5.0, "conductivity_at_300_K_with_part_of_the_scattering_W_per_m_K": {"the change of mass alone": 43.4, "the change of the bonds alone": 42.0}, "other_conductivities_W_per_m_K": {"at 200 K": {"pure": 81.1, "with_defects": 59.0}, "at 400 K": {"pure": 36.2, "with_defects": 30.6}, "at 600 K": {"pure": 22.3, "with_defects": 20.1}, "with boundaries that limit free paths to 20 nm, at 300 K": {"pure": 20.0, "with_defects": 17.1}, "with boundaries that limit free paths to 100 nm, at 300 K": {"pure": 33.5, "with_defects": 26.7}, "with boundaries that limit free paths to 1000 nm, at 300 K": {"pure": 44.8, "with_defects": 35.0}}, "below_which_half_of_the_heat_is_carried_by_relaxation_times_at_300_K": {"frequency_THz": {"pure": 6.9}, "free_path_nm": {"pure": 30}}, "mean_scattering_rates_of_phonons_at_300_K_per_ns": {"2 THz": {"by_the_defects": 0.29, "by_their_mass_alone": 0.24, "by_their_bonds_alone": 0.091, "in_the_pure_crystal": 55}, "3 THz": {"by_the_defects": 1.7, "by_their_mass_alone": 1.7, "by_their_bonds_alone": 0.42, "in_the_pure_crystal": 150}, "4 THz": {"by_the_defects": 8.3, "by_their_mass_alone": 9.1, "by_their_bonds_alone": 1.7, "in_the_pure_crystal": 290}, "6 THz": {"by_the_defects": 92, "by_their_mass_alone": 140, "by_their_bonds_alone": 28, "in_the_pure_crystal": 310}, "8 THz": {"by_the_defects": 94, "by_their_mass_alone": 34, "by_their_bonds_alone": 86, "in_the_pure_crystal": 350}, "12 THz": {"by_the_defects": 150, "by_their_mass_alone": 17, "by_their_bonds_alone": 150, "in_the_pure_crystal": 550}}}, "lowest_resonance": {"frequency_THz": 12}, "the_guest's_neighbours": [{"to": "6 O", "distance_Å": 1.94, "stretching_constant_eV_per_Å2": 5.4}], "Mg's_neighbours_in_the_pure_crystal": [{"to": "6 O", "distance_Å": 2.1, "stretching_constant_eV_per_Å2": 1.3}], "principal_stiffnesses_against_moving_that_atom_alone_eV_per_Å2": {"Ni": [28.8, 28.8, 28.8], "Mg in the pure crystal": [11.8, 11.8, 11.8]}}}, "agreement": "At 300 K, 1e20 of these defects per cm³ lower the mean conductivity by 19% in r²SCAN, 19% in HSE06 and 20% in PBEsol. So the methods agree closely on the added resistivity, whose largest value is 1.13 times the smallest. Beside that of the Mg that it replaces, the guest's mean stiffness is 139% higher in r²SCAN, 165% higher in HSE06 and 144% higher in PBEsol. In every method the changes of mass and of the bonds scatter about equally. The lowest resonance is at 11 THz in r²SCAN, 11 THz in HSE06 and 12 THz in PBEsol.", "structure": {"host": {"cell_in_Å": {"r²SCAN": {"a": 4.193}, "HSE06": {"a": 4.197}, "PBEsol": {"a": 4.208}}, "sites_in_r²SCAN": [["Mg", "4a", 0.0, 0.0, 0.0], ["O", "4b", 0.5, 0.5, 0.5]], "starting_structure": "a measured one from the Crystallography Open Database"}, "the_guest's_place_in_r²SCAN_as_fractions_of_the_cell": [0.0, 0.0, 0.0], "nearby_atoms_in_r²SCAN_in_Å_from_the_guest_with_x_along_a_and_y_in_the_plane_of_a_and_b": [["Ni", 0.0, 0.0, 0.0], ["O", 0.0, 0.0, 1.93], ["O", 0.0, 1.93, 0.0], ["O", -1.93, 0.0, 0.0], ["O", 1.93, 0.0, 0.0], ["O", 0.0, -1.93, 0.0], ["O", 0.0, 0.0, -1.93], ["Mg", 2.11, 2.11, 0.0], ["Mg", -2.11, -2.11, 0.0], ["Mg", -2.11, 0.0, -2.11], ["Mg", 0.0, 2.11, -2.11], ["Mg", 2.11, 0.0, 2.11], ["Mg", 0.0, -2.11, 2.11], ["Mg", 2.11, -2.11, 0.0], ["Mg", 0.0, -2.11, -2.11], ["Mg", 2.11, 0.0, -2.11], ["Mg", -2.11, 2.11, 0.0], ["Mg", -2.11, 0.0, 2.11], ["Mg", 0.0, 2.11, 2.11]]}, "notes": {"on all the methods": ["These values are for this defect alone, spread at random, with no clusters or precipitates. The higher concentrations may be far more than the crystal can dissolve.", "A charged defect comes with free carriers or with other defects that balance its charge, and their own scattering is left out, as is any heat that carriers conduct. For a shallow dopant, the free carriers can scatter more than the dopant does.", "The charge's pull on the ions is included only within the supercell. In 16 tests in r²SCAN, carrying it on to 11 Å by Coulomb's law typically raised the added resistivity by about 10% (from −4 to +21%), so it's probably a little low here, unless other charges screen that pull. The rates at the lowest frequencies typically rose by half, and at most nearly threefold, while some others fell. In 56 more tests it moved the lowest resonance by over 10% in about a tenth, and at most by a factor of two.", "Spin–orbit coupling is left out.", "In r²SCAN, the added resistivity at 1e20 per cm³ changes by 0.77% without the finest mesh of wavevectors, by relaxation times, and by 3.9% if the second neighbours' own force constants come from the strain alone.", "The pure crystal's own force constants and scattering rates were calculated once beforehand, in 138 core-hours, which the runs below leave out.", "VASP prints its BRMIX warning once in a charged cell's first, rough run, since that starts from neutral atoms' density. That one is harmless."]}, "run_times": ["r²SCAN relaxation in VASP, 3 runs (64 to 216 atoms): 721 to 2,671 s each on 32 vCPUs (AMD EPYC).", "r²SCAN relaxation in VASP (64 atoms): 164 s on 16 vCPUs (Intel Xeon).", "r²SCAN force constants in VASP (64 atoms): 436 s on 16 vCPUs (AMD EPYC).", "the change in the force constants, and the supercell's stability, 4 runs: 1 to 3 s each on 4 vCPUs (AMD EPYC, Intel Xeon).", "r²SCAN force constants in VASP (216 atoms): 3,602 s on 32 vCPUs (AMD EPYC).", "the T-matrix, and the Boltzmann equation in phono3py, 3 runs: 298 to 409 s each on 16 vCPUs (AMD EPYC, Intel Xeon).", "the scattering's phase shifts, for any resonances, 3 runs: 62 to 94 s each on 16 vCPUs (AMD EPYC, Intel Xeon).", "HSE06 relaxation in VASP (64 atoms): 268 s on 16 vCPUs (AMD EPYC).", "HSE06 force constants in VASP (64 atoms): 856 s on 16 vCPUs (AMD EPYC).", "PBEsol relaxation in VASP (64 atoms): 36 s on 16 vCPUs (AMD EPYC).", "PBEsol force constants in VASP (64 atoms): 167 s on 16 vCPUs (AMD EPYC)."]}